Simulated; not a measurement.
{"formula": "Ba2ScMoO6", "space_group": "I4/mmm", "property": "magnetic ordering temperature, exchange couplings and magnons", "method": {"name": "r²SCAN+U (U = 2.7 eV on Mo) fit to collinear orders' energies, with a classical Monte Carlo", "program": "The DFT code and UppASD 6.0.2", "known_error": "On oxides and fluorides with a U it was mostly too low, and came within a quarter of the measured ordering temperature for 7 of 9 in our first test but only 1 of 11 in a second, where it gave 0.1 to 2 times the measured one, and it was far too high for a ferromagnetic iodide."}, "notes": ["These values belong to the calculated collinear order, which may well not be the real one, and another order would have others.", "The couplings are from the energies of collinear orders, with the relaxed crystal held. 14 runs were made, in cells of up to 80 atoms. The k-meshes have 24 to 45 points.", "The model leaves out anisotropy, which can hold a collinear order against a small gain.", "The Curie–Weiss temperature is much rougher than an ordering temperature, and can have the wrong sign where couplings compete.", "A coupling's neighbours are the number of such pairs that an atom of its first site has, on average.", "With the same couplings, quantum spins S would have mean-field and Curie–Weiss temperatures (S + 1)/S times as large as these classical ones.", "With a U the couplings and magnons may still be too strong. Classical spins order too low, which can hide that in the temperature.", "The remaining notes are on the crystal's structure and ground state.", "The gap in r²SCAN+U may be too narrow, but a U on Mo or W can also open a gap in a crystal that is really a metal.", "r²SCAN+U can choose the wrong magnetic order, or give one to a crystal that really has none.", "A U can give moments to a compound with one d electron that really has none, as it does the metal SrVO₃, and VO₂, whose ions really pair.", "With a U, an order of the d orbitals can distort a crystal far more than it really does."], "caution": "Some of these results are doubtful; see the notes after them.", "values": {"neel_temperature_K": null, "mean_field_temperature_K": null, "curie_weiss_temperature_K": -96, "model_keeps_the_order": false, "magnon_bandwidth_meV": null, "mean_spins_with_what_they_induce_μB": {"Mo": 1.0}, "chief_couplings": [{"pair": "Mo–Mo", "distance_Å": 5.78, "neighbours": 2, "spins": "parallel", "J_meV": 0.08}, {"pair": "Mo–Mo", "distance_Å": 5.78, "neighbours": 4, "spins": "half opposed", "J_meV": 0.06}, {"pair": "Mo–Mo", "distance_Å": 5.84, "neighbours": 2, "spins": "opposed", "J_meV": -6.24}, {"pair": "Mo–Mo", "distance_Å": 5.84, "neighbours": 2, "spins": "half opposed", "J_meV": -6.19}, {"pair": "Mo–Mo", "distance_Å": 8.09, "neighbours": 2, "spins": "half opposed", "J_meV": -0.22}]}, "structure": {"cell": {"a": 5.835, "c": 8.093}, "sites": [["Ba", "4d", 0, 0.5, 0.25], ["Sc", "2a", 0, 0, 0], ["Mo", "2b", 0, 0, 0.5], ["O", "4e", 0, 0, 0.264], ["O", "8h", 0.2548, 0.2548, 0]], "relaxed_in": "r²SCAN+U (U = 2.7 eV on Mo)", "starting_structure": "a calculated one from the Open Quantum Materials Database"}, "ground_state": {"method": "r²SCAN+U", "program": "dft", "energy_above_hull_meV_per_atom": 0, "magnetic_order": "antiferromagnetic"}, "notes_on_the_results": {"notes": ["They are fitted to E = −Σ J e·e over pairs of unit vectors, so a positive J favours parallel spins. There are 7 couplings, out to 8.1 Å, which take in those of longer bonds. Of the couplings, 1 is too small to tell from none, and taken as none. The fit misses the energies by 0.06 meV per spin, where those energies span 25 meV per spin. One of the orders lies 5.9 meV per spin below the calculated order.", "All of one atom's couplings add up to: Mo +12.6 meV. In such a sum each counts as positive where it favours this order. In the model, parallel spins lie 19 meV per spin above this order, with the structure held.", "Cooled in UppASD, the model ends in a spiral or canted state, 6.3 meV per spin below this order. That gain is 50.1% of the cooled state's energy. In that state the Mo–Mo pairs at 5.84 Å that are parallel in this order have a mean cosine of −1.00, and the Mo–Mo pairs at 8.09 Å that are parallel in this order have a mean cosine of −1.00.", "In a classical Monte Carlo (UppASD) the cooled state orders at 54 K, against 97 K in mean field. Since that state isn't the collinear order that was calculated, neither of its temperatures is given as a value.", "The remaining notes are on the crystal's structure and ground state.", "The crystal's relaxation began in space group Fm-3m with 10 atoms in the primitive cell, and didn't keep that symmetry.", "Against the structure on which the magnetic orders were first compared, the lowest one's relaxation strains the crystal by up to 1.4% and shifts atoms by up to 0.05 Å."]}, "run_times": {"this_property": ["r²SCAN+U single point, 14 runs (spin-polarised): from 41 s (40 atoms, 45 k-points) to 3.5 min (80 atoms, 24 k-points) on 16 vCPUs, summing to 28 min.", "UppASD, classical Heisenberg Monte Carlo temperature scan with the model's ground state (4 spins and 24 couplings per cell, supercells of some thousands of spins): 57 s on 16 vCPUs (AMD EPYC).", "Together these used 7.6 vCPU-hours."]}}